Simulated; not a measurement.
{"formula": "(BIBr2)(BI3)", "space_group": "Pm", "property": "Bader charges", "method": {"name": "r²SCAN+rVV10, with Bader's analysis of the density", "program": "our DFT code", "known_error": "In our tests on over 100 crystals, our DFT code's and VASP's mean charges of an element differed by 0.01 e in the median, and by about 0.3 e at most, in perchlorates, where our DFT code's match a calculation with all the electrons."}, "notes": ["Sites are numbered by element in the order of the structure's list, and are given only where an element's atoms differ by 0.05 e or more.", "A Bader charge is not an oxidation state: in a salt it's usually smaller, and in an alloy it also counts how the atoms share the space.", "Our own script averages the atoms' charges, and gives any maximum of the density on a bond between two like atoms of a non-metal or metalloid to those atoms.", "The values leave out spin–orbit coupling.", "The remaining notes are on the crystal's structure and ground state.", "In a crystal of molecules, the gap in r²SCAN+rVV10 was typically 35 to 45% narrower than by G₀W₀ in our tests.", "With spin–orbit coupling a gap in r²SCAN+rVV10 is usually too narrow, so it needn't be nearer the real one than the gap without."], "structure": {"cell": {"a": 6.841, "b": 7.053, "c": 6.881, "beta": 119.87}, "sites": [["B", "1a", 0, 0, 0], ["B", "1b", 0.3349, 0.5, 0.6722], ["I", "1a", -0.0156, 0, 0.685], ["I", "1a", 0.317, 0, 0.299], ["I", "1a", 0.6979, 0, 0.0149], ["I", "1b", 0.0155, 0.5, 0.3755], ["Br", "1b", 0.3524, 0.5, 0.9573], ["Br", "1b", 0.6031, 0.5, 0.6534]], "relaxed_in": "r²SCAN+rVV10", "starting_structure": "a calculated one from the Open Quantum Materials Database"}, "values": {"mean_charges_e": {"B": 0.94, "I": -0.18, "Br": -0.59}, "charges_of_unlike_sites_e": {"B1": 0.55, "B2": 1.33}, "mean_basin_volumes_Å3": {"B": 8.9, "I": 46.9, "Br": 40.8}}, "ground_state": {"method": "r²SCAN+rVV10", "program": "our DFT code", "energy_above_hull_meV_per_atom": 8, "magnetic_order": "none"}, "run_times": {"this_property": ["Our DFT code, r²SCAN+rVV10 single point with Bader charges (8 atoms, 128 k-points): 49 s on 4 vCPUs (Intel Xeon)."]}}